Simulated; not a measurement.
{"formula": "Tl2Mg3Cl8", "space_group": "C2/m", "property": "Bader charges", "method": {"name": "r²SCAN+rVV10, with Bader's analysis of the density", "program": "our DFT code", "known_error": "In our tests on over 100 crystals, our DFT code's and VASP's mean charges of an element differed by 0.01 e in the median, and by about 0.3 e at most, in perchlorates, where our DFT code's match a calculation with all the electrons."}, "notes": ["A Bader charge is not an oxidation state: in a salt it's usually smaller, and in an alloy it also counts how the atoms share the space.", "Our own script averages the atoms' charges, and gives any maximum of the density on a bond between two like atoms of a non-metal or metalloid to those atoms.", "The values leave out spin–orbit coupling.", "The remaining notes are on the crystal's structure and ground state.", "Without spin–orbit coupling, the gap in r²SCAN+rVV10 of a halide of Tl or Pb is typically about 10% too narrow.", "With spin–orbit coupling a gap in r²SCAN+rVV10 is usually too narrow, so it needn't be nearer the real one than the gap without."], "structure": {"cell": {"a": 15.275, "b": 7.413, "c": 6.427, "beta": 106.9}, "sites": [["Tl", "4i", 0.266, 0, 0.836], ["Mg", "2a", 0, 0, 0], ["Mg", "4h", 0, 0.2594, 0.5], ["Cl", "4i", 0.0942, 0, 0.3963], ["Cl", "4i", 0.3968, 0, 0.5525], ["Cl", "8j", 0.0921, 0.2343, 0.8878]], "relaxed_in": "r²SCAN+rVV10", "starting_structure": "a calculated one from the Alexandria database"}, "values": {"mean_charges_e": {"Tl": 0.78, "Mg": 1.74, "Cl": -0.85}, "mean_basin_volumes_Å3": {"Tl": 32.8, "Mg": 5.5, "Cl": 31.5}}, "ground_state": {"method": "r²SCAN+rVV10", "program": "our DFT code", "energy_above_hull_meV_per_atom": 40, "magnetic_order": "none"}, "notes_on_the_results": {"notes": ["The basins leave out 4% of the cell, where the density is under 0.001 electrons per bohr³."]}, "run_times": {"this_property": ["Our DFT code, r²SCAN+rVV10 single point with Bader charges (13 atoms, 120 k-points): 9 s on 16 vCPUs (AMD EPYC)."]}}